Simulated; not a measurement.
{"formula": "MgInAlSe4", "space_group": "I-4", "property": "vacancy", "of": {"defect": "Al vacancy", "charge": 0}, "method": {"name": "r²SCAN+rVV10 supercell, relaxed in a fixed cell", "program": "dft", "known_error": "In 25 pure metals the vacancy's energy was 0.3 eV from the measured one on average and up to 1.1 eV off, and five vacancies other than O's in compounds with a gap were 0.2 to 1.1 eV too low; no alloy or metallic compound was checked, and of magnetic compounds only two oxides, whose O vacancies were 0.3 and 0.9 eV too high."}, "notes": ["It is in a supercell of 63 atoms that repeats every 10.9 Å.", "In the compound the chemical potential of Al is at most its element's, and wherever it is lower, the vacancy costs less by as much.", "Only the neutral defect was calculated, though in a crystal with a gap a charged one may cost less.", "The remaining notes are on the crystal's structure and ground state.", "The gap in r²SCAN+rVV10 is typically 20 to 30% too narrow, by our tests."], "values": {"formation_energy_with_its_atom_put_in_its_element_eV": 4.69, "the_same_with_no_atom_moved_eV": 5.92, "element_as": "fcc Al (space group Fm-3m)", "change_of_net_moment_muB": 1.0}, "structure": {"cell": {"a": 5.88, "c": 10.892}, "sites": [["Mg", "2a", 0, 0, 0], ["In", "2b", 0, 0, 0.5], ["Al", "2c", 0, 0.5, 0.25], ["Se", "8g", 0.2483, 0.2485, 0.1409]], "relaxed_in": "r²SCAN+rVV10", "starting_structure": "a calculated one from the Alexandria database"}, "ground_state": {"method": "r²SCAN+rVV10", "program": "dft", "energy_above_hull_meV_per_atom": 4, "magnetic_order": "none"}, "notes_on_the_results": {"notes": ["Relaxing moves the nearest atoms: 4 Se by 0.32 to 0.50 Å inwards. That counts only the distance from the site, and the whole move is up to 0.91 Å. The distances that shorten by 0.4 Å or more, to under 3.6 Å, are 1 Se–Se from 4.16 to 2.41 Å and 1 Se–Se from 4.16 to 3.17 Å.", "The crystal's gap in r²SCAN+rVV10 is 2.41 eV, and the vacancy leaves 1.0 electrons in it, about 0.6 eV above the valence band, and 1.0 empty states in it, about 1.7 eV above the valence band, and 2.0 empty states in it, about 2.1 eV above the valence band.", "A learned potential (PET-OMat) gave DFT its first guess. It also pushed the atoms around this vacancy to look for other minima, and the lowest that it reached in that way led DFT to the form that counts. Such a search can miss a still lower one. Three further starting structures for DFT had a new bond between two of the vacancy's anions, or one anion moved into the empty site. Those gave no clearly lower form. Also relaxed: the same site from its first guess, 0.36 eV higher (its largest move is Se's 0.77 Å, its shortest new contact is Se–Se at 2.69 Å and its highest filled level lies about 1.3 eV above the valence band); the same site from a starting structure with an anion in the empty site, 0.97 eV higher (its largest move is Se's 1.60 Å, its shortest new contact is Se–Se at 2.39 Å and its highest filled level lies about 0.8 eV above the valence band); the same site from a starting structure with bonded anions, 1.28 eV higher (its largest move is Se's 0.80 Å, its shortest new contact is Se–Se at 2.48 Å and its highest filled level lies about 0.4 eV above the valence band)."]}, "run_times": {"this_property": ["The learned potential PET-OMat, relaxations of a supercell with a vacancy (62 atoms, 1 defect position): 29 s on 16 vCPUs (AMD EPYC).", "r²SCAN+rVV10 relaxation in a fixed cell, 13 runs (4 k-points): from 27 s (63 atoms, 5 steps) to 65 s (62 atoms, spin-polarised, 5 steps) on 16 vCPUs (AMD EPYC), summing to 9.7 min.", "r²SCAN+rVV10 single point, 14 runs (62 atoms, spin-polarised): from 30 s (4 k-points) to 71 s (3×3×3 k-mesh) on 16 vCPUs (AMD EPYC), summing to 8.7 min.", "r²SCAN+rVV10 single point, 2 runs (7 atoms): 5 s (36 k-points) and 10 s (243 k-points) on 4 vCPUs (AMD EPYC).", "Together these used 5.1 vCPU-hours.", "Its runs, timed or not, include those on the perfect crystal, but not any shared ones behind its element's energy."]}}